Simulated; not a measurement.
{"formula": "Tl3Tb2HoSe6", "space_group": "C2/m", "property": "refractive index and optical absorption", "method": {"name": "r²SCAN+rVV10 by independent particles, moved to HSE06's gap, without excitons, local fields, phonons or spin–orbit coupling", "program": "our DFT code", "known_error": "We have no test with 4f electrons held in the core, and in our tests on 54 other crystals with direct gaps over 1.2 eV, it missed the refractive index measured below the gap by 3% on average."}, "notes": ["If p, d or f levels of Tl form a band edge, spin–orbit coupling mixes them, which can brighten a weak or forbidden transition, though not one that parity forbids. The 4f electrons of Tb and Ho are held in the core, so every transition from or to them is missing, and the real crystal can absorb light below these onsets.", "The onsets share the error of HSE06's gap. In our tests on six semiconductors with 4f electrons in the core, HSE06's gap was narrower than the measured one, mostly an edge of absorption, by 0.35 eV on average and by up to 0.6.", "Coordinates of k are in the reciprocal axes of the conventional cell.", "The remaining notes are on the crystal's structure and ground state.", "Tb and Ho are calculated as trivalent, with their 4f electrons held in the core, so those moments and levels are left out. Their PAW files are pslibrary's, regenerated with an added f projector that was set by agreement with VASP.", "The gap in r²SCAN+rVV10 is typically 20 to 30% too narrow, by our tests.", "The ground state's values with spin–orbit coupling are our DFT code's without it, plus the changes that VASP finds in r²SCAN, since our DFT code can't add it with our PAW files that hold 4f electrons in the core."], "caution": "Some of these results are doubtful; see the notes after them.", "values": {"refractive_index_at_long_wavelengths": 2.74, "electronic_permittivity": 7.5, "refractive_index_at_589_nm": 2.99, "refractive_index_at_589_nm_by_polarisation": {"along a": 2.95, "along b": 2.95, "perpendicular to the ab plane": 3.07}, "birefringence_at_long_wavelengths": 0.092, "birefringence_at_589_nm": 0.118, "abbe_number": null, "onset_of_direct_absorption_at_1_per_μm_eV": 2.85, "onset_above_band_gap_eV": 1.13, "onset_of_direct_absorption_at_10_per_μm_eV": 3.42, "direct_absorption_at_589_nm_per_μm": 0, "efficiency_of_an_ideal_solar_cell_0.5_μm_thick_by_direct_absorption_percent": 3.8}, "structure": {"cell": {"a": 7.161, "b": 12.405, "c": 8.055, "beta": 107.24}, "sites": [["Tl", "2a", 0, 0, 0], ["Tl", "4g", 0, 0.3328, 0], ["Tb", "4h", 0, 0.1666, 0.5], ["Ho", "2d", 0, 0.5, 0.5], ["Se", "4i", 0.238, 0, 0.7065], ["Se", "8j", 0.2342, 0.3345, 0.706]], "relaxed_in": "r²SCAN+rVV10", "starting_structure": "a calculated one from the Alexandria database"}, "ground_state": {"method": "r²SCAN+rVV10", "program": "our DFT code", "energy_above_hull_meV_per_atom": 0, "magnetic_order_without_4f_moments": "none"}, "notes_on_the_results": {"notes": ["Every transition is moved up by 0.29 eV, which makes the least direct gap 2.22 eV, as in HSE06. The band gap in HSE06 is 1.71 eV, and without phonons nothing is absorbed between the two.", "The transition across r²SCAN+rVV10's least direct gap, at a point near k = (0, 0.04, 0.5), is forbidden or nearly so: its Kane energy 2|p|²/m is under 0.01 eV. The first transition at that point whose mean Kane energy is 1 eV or more lies 1.30 eV higher.", "Direct absorption that is under 1 per μm, but can still matter in a thick piece, begins at the least direct gap of 2.22 eV.", "The polarisations' onsets lie close together: their spread, from where one reaches 1 per μm to where all do, is 0.07 eV.", "Up to 9 eV, the mean ε₂, smoothed by 0.1 eV, has peaks of 15 at 3.9 eV, 16 at 4.6 eV and 3.5 at 8.1 eV.", "The mean index rises by 0.2413 from 656 to 486 nm, for an Abbe number of 8.3, which doesn't count, since the crystal absorbs at or near those wavelengths.", "Sunlight (AM1.5G) offers 22.1 mA/cm² above the band gap of 1.71 eV, of which a film 500 nm thick on a mirror, with no reflection at its front, absorbs 3.1 by direct transitions. With only the radiative loss of a perfect absorber with that gap, a film's efficiency would be 3.8%. With so indirect a gap a real film also absorbs with a phonon's help, as silicon does, and could be far more efficient.", "Spin–orbit coupling, which is left out, narrows the least direct gap by an estimated 0.24 eV, and may move the onsets by as much. The absorption at 589 nm could then be much stronger."]}, "run_times": {"this_property": ["Our DFT code, HSE06 single point with band energies (12 atoms, 48 k-points, bands at 7 k-points): 6.0 min on 16 vCPUs (Intel Xeon).", "Our DFT code, r²SCAN+rVV10 single point with independent-particle optics (12 atoms, 48 k-points, 160 bands, k·p interpolation between the k-points): 3.2 min on 4 vCPUs (Intel Xeon).", "Our DFT code, r²SCAN+rVV10 single point with independent-particle optics (12 atoms, 48 k-points, 1 k-point for the optics, 38 empty bands): 54 s on 4 vCPUs (Intel Xeon).", "Together these used 1.9 vCPU-hours."]}}